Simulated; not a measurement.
{"material": "amorphous SiO₂/largely crystalline HfO₂ with an oxide layer of 50% Ge and 50% Y", "family": "dipole layers between amorphous silica and largely crystalline hafnia", "design": {"dopant": "Y", "codopant": "Ge", "share": 50}, "added_cations_1e14_per_cm2": {"Ge": 3.63, "Y": 3.63}, "method": "Learned potentials made this structure. NEP89 quenched the two films, and PET-MAD relaxed them, and then, with every mass set to 25 u, melted the middle of the stack at 5000 K, held it at 3200 K for 4.5 ps, cooled it to 1400 K in 9 ps and then to 100 K, and relaxed it. r²SCAN at 500 eV (PAW, Γ point, dipole correction) then relaxed it for up to 12 steps, towards 0.12 eV/Å. Atoms tagged 0 stayed where the potentials put them, and those tagged 2 moved as one body. The undoped stacks' and crystalline oxides' values were calculated beforehand in the DFT code, with the same PAW files. A threshold shift is the vacuum step of a blank, which is the same stack with a layer of HfO₂, less this stack's.", "check_against_measurements": "This method missed its check: for six elements, differences between mean shifts were 0.32 V off, where 0.25 was allowed and predicting no change gives 0.44. That supports a large change's direction, and not its size. The other quantities are unchecked. No measured shift was compared for Ge. Measured with Y alone, in other stacks: −0.14 V for 0.1 nm of its oxide, and −0.22 V for 0.7 nm (Zheng et al., IEEE Transactions on Electron Devices, 2022).", "limits": "There is no silicon channel, gate metal or fixed charge, and the layer was put at the interface by hand. The potentials have no explicit long-range electrostatics. PET-MAD's energies favour large dipoles more than r²SCAN's do, so it probably exaggerates differences between layers. The slab's free faces can set its gap. The melt's height is fixed by an assumed volume for each oxide, which the added thickness mostly repeats.", "note": "This is one small glass. Its step scatters from glass to glass by 0.6 to 1.2 V, depending on the layer, so only the mean of many is a prediction. A state's shares are as the DFT code divides it among the atoms, and another division would give other shares.", "zero_of_the_shifts": "The blank only adds HfO₂ to HfO₂, which should shift nothing, yet its vacuum step lies 0.26 ± 0.05 V from that of the stack with no layer, for an unknown cause. So the zero of these shifts is unsure by about that much, and those from the blank were mostly more negative than the measured ones. This layer's mean shift is negative from the blank and positive from the stack with no layer, so the calculation doesn't show which way it moves a threshold.", "threshold_shift_of_all_cells_V": {"mean": -0.162, "standard_error": 0.073, "cells": 127, "mean_from_the_stack_with_no_layer": 0.098}, "r2SCAN": {"vacuum_step_hafnia_less_silica_eV": -2.397, "slab_gap_eV": 3.655, "highest_filled_state_shares": {"Si": 0.03, "O": 0.95, "Hf": 0.0, "Y": 0.02, "Ge": 0.0}, "lowest_empty_state_shares": {"Si": 0.0, "O": 0.41, "Hf": 0.59, "Y": 0.0, "Ge": 0.0}, "threshold_shift_V": 0.422, "largest_force_left_eV_per_angstrom": 0.111, "dopants": {"Ge": {"effective_coordination_number": 3.92, "oxygen_bond_angstrom": 1.758, "share_of_its_oxygens_on_Si": 0.31, "share_of_its_oxygens_on_Hf": 0.31}, "Y": {"effective_coordination_number": 5.05, "oxygen_bond_angstrom": 2.259, "share_of_its_oxygens_on_Si": 0.52, "share_of_its_oxygens_on_Hf": 0.48}}, "Si_O_Si_bridges": 40, "oxygens_on_one_Si": 16, "O_O_bonds": 0}, "structure_from_the_learned_potentials": {"cell_angstrom": [10.5, 10.5, 29.0], "elements": "Si Si O O O Si O Si Si O O Si O O Si O O O O O O Si O O Si Si Si Si O O O Si O O O O Si O Si O O O O O Si O O O Si O O Si O Si O O Si O O O Si O Si O O O O O Si O Si O O O O Hf O Hf O Hf O O Hf O Hf Hf O O Hf O O O Hf O Hf O Hf O O O Hf O Hf O Hf Hf O Hf O O O O O O O O O O O O Hf O O O O Hf Hf O O Hf O O O Hf Hf Hf O Hf O O Hf O O O Y Ge O Y O O Ge O O O Ge O O O O O O Ge Y Y O O", "tags": "0110110001000111101101101011110110011101111111001001001110100000110001002121111122221222211212122111112211122121112121212212121212222122211122111111111111111111111111", "positions_angstrom": [[5.265, 9.789, 6.115], [7.496, 5.835, 9.166], [0.2, 4.249, 13.561], [4.364, 3.748, 6.52], [8.501, 5.228, 10.289], [1.075, 5.07, 12.497], [2.082, 4.79, 7.171], [4.171, 7.804, 8.129], [0.012, 1.104, 6.842], [1.729, 5.776, 15.828], [4.382, 6.175, 7.848], [0.307, 8.926, 5.851], [2.952, 1.602, 7.325], [9.456, 0.27, 11.191], [9.377, 9.153, 11.076], [3.618, 5.059, 17.886], [4.93, 3.621, 12.784], [5.263, 8.869, 7.493], [9.626, 2.885, 10.811], [2.449, 0.619, 14.5], [6.665, 4.502, 8.641], [3.989, 7.705, 11.298], [1.756, 2.933, 9.062], [0.81, 10.486, 5.954], [1.276, 10.115, 15.02], [8.231, 9.89, 6.088], [0.296, 6.033, 16.634], [6.673, 8.491, 10.705], [2.759, 8.47, 12.003], [0.107, 8.535, 11.898], [0.596, 0.721, 8.34], [5.369, 2.561, 13.962], [1.281, 8.736, 14.225], [3.448, 6.298, 5.479], [4.139, 8.991, 5.189], [6.499, 9.825, 9.852], [1.376, 8.102, 12.756], [6.402, 2.485, 10.699], [2.056, 1.378, 8.658], [4.142, 6.186, 11.839], [9.412, 8.446, 9.614], [1.399, 6.53, 13.031], [6.649, 7.044, 9.891], [2.527, 4.235, 12.382], [9.865, 4.356, 10.18], [10.348, 0.336, 15.006], [1.498, 8.148, 5.06], [10.365, 4.466, 8.647], [9.912, 1.682, 11.89], [6.758, 9.815, 5.429], [2.825, 8.132, 7.27], [5.808, 3.462, 9.596], [8.307, 6.558, 7.94], [2.994, 7.885, 5.662], [3.848, 7.901, 9.696], [3.052, 0.709, 9.746], [4.061, 4.567, 11.806], [8.932, 0.849, 6.479], [7.964, 8.615, 11.69], [9.318, 9.075, 5.161], [3.603, 5.219, 6.74], [0.397, 2.699, 6.732], [4.455, 2.186, 7.127], [5.073, 0.924, 6.29], [4.478, 4.187, 10.28], [0.47, 5.174, 11.029], [5.297, 2.321, 8.526], [10.45, 8.149, 7.269], [1.056, 3.74, 7.84], [5.326, 8.54, 11.651], [9.045, 8.014, 8.098], [8.076, 9.159, 7.52], [2.056, 5.679, 23.881], [1.898, 9.968, 16.51], [9.051, 5.679, 23.877], [9.321, 8.65, 18.501], [5.738, 6.862, 19.439], [3.895, 5.956, 19.817], [3.206, 7.674, 19.493], [7.265, 0.4, 19.758], [9.044, 2.87, 23.937], [2.05, 0.429, 23.887], [0.302, 1.721, 23.515], [0.306, 0.467, 21.931], [8.759, 2.879, 17.966], [9.058, 9.558, 22.417], [9.056, 0.43, 23.888], [0.301, 3.193, 22.128], [3.803, 6.969, 23.513], [0.199, 10.153, 18.336], [8.854, 1.733, 19.738], [5.553, 8.119, 23.94], [7.298, 5.667, 19.79], [5.549, 0.428, 23.873], [1.97, 8.837, 18.348], [7.311, 0.462, 21.931], [2.054, 4.306, 22.41], [7.504, 9.511, 18.275], [2.057, 4.811, 20.184], [0.184, 2.614, 18.479], [5.662, 3.08, 18.641], [5.499, 9.788, 20.218], [9.048, 4.304, 22.411], [7.289, 5.715, 21.931], [0.164, 5.89, 19.867], [3.766, 0.758, 19.882], [2.036, 9.99, 20.232], [5.546, 4.309, 22.414], [2.056, 2.871, 23.938], [9.534, 5.239, 16.088], [2.053, 8.121, 23.939], [3.646, 10.214, 18.192], [0.58, 7.775, 19.496], [7.313, 4.329, 18.239], [7.308, 8.439, 22.128], [9.046, 9.731, 20.312], [5.548, 5.677, 23.892], [8.762, 6.867, 19.247], [3.791, 0.46, 21.926], [3.928, 2.295, 18.061], [5.554, 9.55, 22.41], [5.546, 2.869, 23.938], [3.355, 7.802, 17.019], [3.804, 8.436, 22.12], [5.636, 8.51, 14.213], [3.798, 1.72, 23.507], [2.013, 3.421, 18.249], [3.8, 3.183, 22.112], [5.488, 4.44, 20.208], [7.302, 6.968, 23.515], [0.306, 8.439, 22.118], [0.308, 5.716, 21.926], [7.296, 3.189, 22.118], [0.294, 0.947, 19.841], [0.306, 6.973, 23.509], [2.055, 9.557, 22.412], [3.807, 5.712, 21.929], [3.391, 0.991, 16.374], [1.948, 2.576, 16.449], [4.51, 5.981, 15.136], [7.299, 1.723, 23.509], [9.058, 8.119, 23.94], [2.127, 2.017, 19.825], [6.412, 7.38, 16.678], [5.107, 0.73, 10.57], [3.349, 6.187, 16.404], [0.886, 1.687, 12.472], [8.475, 4.33, 14.431], [5.581, 1.798, 20.107], [6.74, 2.963, 14.64], [8.822, 1.163, 14.777], [8.961, 2.44, 15.996], [0.689, 5.183, 18.042], [8.896, 2.002, 13.215], [5.963, 10.179, 14.546], [7.183, 6.008, 14.184], [5.482, 0.951, 13.314], [7.039, 1.752, 18.03], [9.097, 4.58, 20.3], [5.124, 0.012, 16.043], [0.065, 7.614, 17.02], [6.056, 6.966, 15.046], [1.855, 2.704, 14.104], [5.371, 8.619, 18.06], [4.096, 2.495, 14.977], [7.68, 10.374, 14.867]]}, "structure_after_r2SCAN": {"cell_angstrom": [10.5, 10.5, 29.0], "elements": "Si Si O O O Si O Si Si O O Si O O Si O O O O O O Si O O Si Si Si Si O O O Si O O O O Si O Si O O O O O Si O O O Si O O Si O Si O O Si O O O Si O Si O O O O O Si O Si O O O O Hf O Hf O Hf O O Hf O Hf Hf O O Hf O O O Hf O Hf O Hf O O O Hf O Hf O Hf Hf O Hf O O O O O O O O O O O O Hf O O O O Hf Hf O O Hf O O O Hf Hf Hf O Hf O O Hf O O O Y Ge O Y O O Ge O O O Ge O O O O O O Ge Y Y O O", "tags": "0110110001000111101101101011110110011101111111001001001110100000110001002121111122221222211212122111112211122121112121212212121212222122211122111111111111111111111111", "positions_angstrom": [[5.265, 9.789, 6.115], [7.491, 5.841, 9.162], [0.252, 4.278, 13.51], [4.364, 3.748, 6.52], [8.491, 5.237, 10.291], [1.103, 5.122, 12.445], [2.082, 4.79, 7.171], [4.171, 7.804, 8.129], [0.012, 1.104, 6.842], [1.75, 5.87, 15.726], [4.382, 6.175, 7.848], [0.307, 8.926, 5.851], [2.952, 1.602, 7.325], [9.475, 0.293, 11.143], [9.401, 9.178, 11.051], [3.624, 5.164, 17.78], [4.95, 3.664, 12.749], [5.263, 8.869, 7.493], [9.642, 2.911, 10.779], [2.502, 0.667, 14.41], [6.665, 4.502, 8.641], [4.032, 7.741, 11.287], [1.759, 2.934, 9.062], [0.81, 10.486, 5.954], [1.312, 10.186, 14.938], [8.231, 9.89, 6.088], [0.316, 6.137, 16.521], [6.714, 8.52, 10.684], [2.808, 8.502, 12.001], [0.151, 8.59, 11.865], [0.596, 0.721, 8.34], [5.433, 2.585, 13.884], [1.314, 8.785, 14.189], [3.448, 6.298, 5.479], [4.139, 8.991, 5.189], [6.559, 9.851, 9.828], [1.411, 8.148, 12.721], [6.403, 2.498, 10.696], [2.056, 1.378, 8.658], [4.208, 6.224, 11.828], [9.418, 8.442, 9.609], [1.418, 6.575, 12.991], [6.664, 7.06, 9.896], [2.552, 4.293, 12.31], [9.863, 4.382, 10.166], [10.386, 0.41, 14.919], [1.498, 8.148, 5.06], [10.365, 4.466, 8.647], [9.942, 1.7, 11.829], [6.758, 9.815, 5.429], [2.825, 8.132, 7.27], [5.812, 3.464, 9.586], [8.307, 6.558, 7.94], [2.994, 7.885, 5.662], [3.85, 7.911, 9.691], [3.061, 0.706, 9.735], [4.095, 4.611, 11.763], [8.932, 0.849, 6.479], [7.996, 8.64, 11.687], [9.318, 9.075, 5.161], [3.603, 5.219, 6.74], [0.397, 2.699, 6.732], [4.455, 2.186, 7.127], [5.073, 0.924, 6.29], [4.485, 4.211, 10.243], [0.457, 5.231, 11.0], [5.297, 2.321, 8.526], [10.45, 8.149, 7.269], [1.056, 3.74, 7.84], [5.356, 8.596, 11.612], [9.045, 8.014, 8.098], [8.076, 9.159, 7.52], [2.051, 5.835, 23.758], [1.925, 10.067, 16.431], [9.046, 5.835, 23.755], [9.322, 8.774, 18.38], [5.731, 6.996, 19.344], [3.892, 6.077, 19.7], [3.212, 7.795, 19.39], [7.271, 0.537, 19.634], [9.04, 3.026, 23.814], [2.045, 0.584, 23.764], [0.298, 1.876, 23.392], [0.301, 0.623, 21.809], [8.769, 3.012, 17.871], [9.053, 9.714, 22.295], [9.051, 0.586, 23.766], [0.297, 3.349, 22.006], [3.798, 7.125, 23.391], [0.204, 10.27, 18.218], [8.867, 1.865, 19.629], [5.548, 8.275, 23.818], [7.295, 5.809, 19.657], [5.544, 0.584, 23.751], [1.981, 8.945, 18.248], [7.306, 0.618, 21.808], [2.049, 4.462, 22.287], [7.506, 9.64, 18.163], [2.054, 4.946, 20.079], [0.197, 2.718, 18.342], [5.666, 3.212, 18.524], [5.508, 9.931, 20.105], [9.044, 4.46, 22.289], [7.284, 5.871, 21.809], [0.167, 6.022, 19.749], [3.783, 0.888, 19.762], [2.038, 10.128, 20.12], [5.541, 4.465, 22.291], [2.051, 3.027, 23.815], [9.555, 5.341, 15.974], [2.048, 8.277, 23.817], [3.671, 10.313, 18.097], [0.576, 7.905, 19.392], [7.316, 4.46, 18.123], [7.303, 8.595, 22.006], [9.042, 9.86, 20.19], [5.544, 5.833, 23.769], [8.771, 6.998, 19.14], [3.786, 0.616, 21.803], [3.948, 2.388, 17.956], [5.549, 9.706, 22.288], [5.541, 3.025, 23.815], [3.371, 7.898, 16.911], [3.8, 8.591, 21.998], [5.719, 8.548, 14.132], [3.793, 1.876, 23.385], [2.021, 3.521, 18.109], [3.796, 3.339, 21.99], [5.493, 4.575, 20.094], [7.298, 7.124, 23.393], [0.301, 8.595, 21.996], [0.303, 5.872, 21.804], [7.291, 3.345, 21.996], [0.307, 1.071, 19.71], [0.301, 7.129, 23.387], [2.05, 9.713, 22.289], [3.803, 5.868, 21.807], [3.445, 1.057, 16.279], [1.984, 2.657, 16.33], [4.546, 6.042, 15.058], [7.294, 1.878, 23.387], [9.054, 8.275, 23.818], [2.137, 2.146, 19.698], [6.443, 7.419, 16.613], [5.124, 0.723, 10.527], [3.366, 6.286, 16.298], [0.924, 1.702, 12.396], [8.51, 4.396, 14.319], [5.591, 1.943, 19.999], [6.815, 2.976, 14.55], [8.855, 1.235, 14.711], [9.003, 2.512, 15.928], [0.7, 5.295, 17.933], [8.933, 2.04, 13.144], [6.023, 10.214, 14.482], [7.202, 6.04, 14.093], [5.54, 0.98, 13.257], [7.047, 1.884, 17.922], [9.096, 4.712, 20.178], [5.159, 0.022, 15.975], [0.084, 7.714, 16.915], [6.101, 7.009, 14.975], [1.906, 2.739, 13.998], [5.392, 8.731, 17.938], [4.178, 2.516, 14.918], [7.731, 10.432, 14.834]]}, "run_times": ["melt and quench of 2 cells with the learned potential PET-MAD, 64 runs (166 atoms): 2,985 to 5,822 s each on 4 vCPUs (AMD EPYC, Intel Xeon).", "r²SCAN relaxation, 128 runs (166 atoms): 103 to 894 s each on 16 vCPUs (AMD EPYC, Intel Xeon).", "HSE06 single point, 4 runs (166 atoms): 470 to 863 s each on 16 vCPUs (AMD EPYC, Intel Xeon)."]}